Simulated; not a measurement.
{"material": "amorphous Si₀.₈Zr₀.₂O₂ on Ga₂AsSb", "family": "amorphous insulators on silicon, germanium and other cubic channels", "design": {"channel": "Ga2AsSb", "host": "Si", "guest": "Zr", "share": 0.2, "nitrogen": 0}, "what": "one periodic stack of amorphous Si₀.₈Zr₀.₂O₂ and Ga₂AsSb(001), with two interfaces", "formula": "Ga48Zr10As20O112Sb20Si40", "method": "A stack is periodic, with two abrupt interfaces on Ga₂AsSb(001), and has no native oxide, interlayer, hydrogen or fixed charge. Both of the channel's faces end in Ga. The insulator has just enough extra anions to take the electrons of the faces' cut bonds. The channel is an unstrained, ordered cell of eight atoms, and not a random alloy. The insulator was melted and quenched between the faces by the learned potential PET-MAD, with every mass set to 25 u, under restraints that keep the channel whole, its back bonds free of anions, the anions apart and the film unpolarised. Then r²SCAN relaxed it for up to about eight steps at one k-point, with the channel's inner planes held, and lined up the two sides by the potentials at their atoms. The insulator's edges are medians over 6 cells of the glass alone, which PET-MAD quenched and r²SCAN relaxed. They are from PBE0 with 1/ε∞ of exact exchange, in one snapshot of PET-MAD's zero-point and 300 K vibrations. The channel's edges are HSE06's at r²SCAN's lattice, with the valence edge raised as spin–orbit coupling raises r²SCAN's. The code is our DFT code, but for the channel's lattice and spin–orbit shift and the glass's ε∞, which are VASP's.", "check_against_measurements": {"summary": "This method failed its check, against internal photoemission from one group on 12 channels and photoemission from seven groups on silicon. Between channels, a change in the insulator's conduction edge over the channel's valence edge was 0.68 eV off (root mean square), where 0.5 was allowed and predicting no change gives 0.70. A change of insulator was 0.69 eV off for electrons, against 0.64, and 0.87 for holes, against 0.92. Without silica, both were about twice as far off as predicting no change. Against internal photoemission, the conduction edges of insulators other than silica lay 0.5 eV too low on silicon, on average, and 0.5 eV too high on germanium. Barriers for holes were 0.7 eV too high on average, and Al₂O₃'s and HfO₂'s on silicon 0.9 to 2.3 eV too high. Nine of the alloy channels weren't compared, SiGe among them. The channel's gap, which the barrier for electrons subtracts, is unchecked, as are the density, the permittivity and the bonds.", "properties": {}}, "caveats": ["The potential feels no long-range field, and it sets where the ions near the interface end up, and so the interface's dipole. Melting eight pairs again in r²SCAN moved their mean barriers by up to 0.7 eV, and the standard errors leave that out.", "A stack has a gap if r²SCAN gives it over 0.3 eV at its one k-point. The others are averaged in, and the mean is unsound if they are the majority.", "By our own rule, a cell is partly crystallised if its cations' strongest Bragg peak is over half a perfect crystal's. Glassy ones have 0.15 to 0.4 of it, and some lie between.", "The hybrid's gaps of these glasses can miss those of real films by about 2 eV either way. Silica's is 9.9 eV against a measured 8.9 (Afanas'ev and Stesmans, 2000)."], "this_stack": {"electron_barrier_ev": 3.881, "hole_barrier_ev": 4.696, "r2scan_gap_at_one_k_point_ev": 1.346}, "mean_of_all_stacks": {"electron_barrier_ev": 3.943, "hole_barrier_ev": 4.633, "percent_with_a_gap": 100.0}, "partly_crystallised": false, "strongest_bragg_peak_of_the_cations": 0.177, "mean_atom_of_the_channel_faces": {"bonds_to_insulator_anions": 1.938, "bonds_to_insulator_cations": 0.188, "bonds_along_the_face": 0.0, "share_with_under_four_bonds": 0.125}, "largest_force_left_ev_angstrom": 0.068, "quench_ps": 13.8, "structure_from_learned_potential": {"lattice_angstrom": [[11.814, 0.0, 0.0], [0.0, 11.814, 0.0], [0.0, 0.0, 32.562]], "sites_fractional": [["Ga", 0.0433, 0.0344, 0.4561], ["Ga", 0.2485, 0.2535, 0.4509], ["Ga", 0.0197, 0.4918, 0.4461], ["Ga", 0.2206, 0.7373, 0.4506], ["Ga", 0.5626, 0.0271, 0.4585], ["Ga", 0.729, 0.2509, 0.4515], ["Ga", 0.5142, 0.4992, 0.4389], ["Ga", 0.7906, 0.7866, 0.4558], ["As", 0.1338, 0.3693, 0.4031], ["Sb", 0.3889, 0.1166, 0.413], ["As", 0.1236, 0.8817, 0.409], ["Sb", 0.3692, 0.6319, 0.4059], ["As", 0.6248, 0.3656, 0.4009], ["Sb", 0.8844, 0.1335, 0.4118], ["As", 0.6442, 0.8818, 0.4104], ["Sb", 0.8725, 0.6226, 0.4101], ["Ga", 0.0107, 0.2493, 0.3617], ["Ga", 0.247, 0.0019, 0.3648], ["Ga", 0.0057, 0.7486, 0.3642], ["Ga", 0.242, 0.5018, 0.3607], ["Ga", 0.5026, 0.2412, 0.3613], ["Ga", 0.7496, 0.0073, 0.3638], ["Ga", 0.5168, 0.7578, 0.3644], ["Ga", 0.7415, 0.5034, 0.3619], ["As", 0.125, 0.125, 0.3174], ["Sb", 0.375, 0.375, 0.3174], ["As", 0.125, 0.625, 0.3174], ["Sb", 0.375, 0.875, 0.3174], ["As", 0.625, 0.125, 0.3174], ["Sb", 0.875, 0.375, 0.3174], ["As", 0.625, 0.625, 0.3174], ["Sb", 0.875, 0.875, 0.3174], ["Ga", 0.0087, 0.0, 0.2721], ["Ga", 0.2413, 0.25, 0.2721], ["Ga", 0.0087, 0.5, 0.2721], ["Ga", 0.2413, 0.75, 0.2721], ["Ga", 0.5087, 0.0, 0.2721], ["Ga", 0.7413, 0.25, 0.2721], ["Ga", 0.5087, 0.5, 0.2721], ["Ga", 0.7413, 0.75, 0.2721], ["As", 0.125, 0.375, 0.2268], ["Sb", 0.375, 0.125, 0.2268], ["As", 0.125, 0.875, 0.2268], ["Sb", 0.375, 0.625, 0.2268], ["As", 0.625, 0.375, 0.2268], ["Sb", 0.875, 0.125, 0.2268], ["As", 0.625, 0.875, 0.2268], ["Sb", 0.875, 0.625, 0.2268], ["Ga", 0.0087, 0.25, 0.1814], ["Ga", 0.2413, 0.0, 0.1814], ["Ga", 0.0087, 0.75, 0.1814], ["Ga", 0.2413, 0.5, 0.1814], ["Ga", 0.5087, 0.25, 0.1814], ["Ga", 0.7413, 0.0, 0.1814], ["Ga", 0.5087, 0.75, 0.1814], ["Ga", 0.7413, 0.5, 0.1814], ["As", 0.125, 0.125, 0.1361], ["Sb", 0.375, 0.375, 0.1361], ["As", 0.125, 0.625, 0.1361], ["Sb", 0.375, 0.875, 0.1361], ["As", 0.625, 0.125, 0.1361], ["Sb", 0.875, 0.375, 0.1361], ["As", 0.625, 0.625, 0.1361], ["Sb", 0.875, 0.875, 0.1361], ["Ga", 0.0039, 0.0073, 0.0923], ["Ga", 0.2426, 0.2521, 0.0895], ["Ga", 0.0079, 0.5055, 0.0913], ["Ga", 0.2474, 0.7444, 0.0902], ["Ga", 0.506, 0.009, 0.0893], ["Ga", 0.7394, 0.2467, 0.092], ["Ga", 0.4998, 0.514, 0.0898], ["Ga", 0.7392, 0.7489, 0.091], ["As", 0.1342, 0.3937, 0.0472], ["Sb", 0.3849, 0.1443, 0.0407], ["As", 0.134, 0.8913, 0.0521], ["Sb", 0.3571, 0.616, 0.0376], ["As", 0.6269, 0.3846, 0.0524], ["Sb", 0.8592, 0.1123, 0.0447], ["As", 0.6207, 0.8723, 0.0471], ["Sb", 0.8718, 0.6289, 0.0434], ["Ga", 0.9874, 0.2745, 0.0207], ["Ga", 0.2567, 0.9973, 0.0032], ["Ga", 0.0372, 0.7486, 0.014], ["Ga", 0.1789, 0.5405, 0.9784], ["Ga", 0.4974, 0.3108, 0.9999], ["Ga", 0.7252, 0.9768, 0.9947], ["Ga", 0.4752, 0.7798, 0.0035], ["Ga", 0.7609, 0.4659, 0.0038], ["Si", 0.028, 0.7522, 0.5766], ["O", 0.9336, 0.8194, 0.7399], ["O", 0.1098, 0.613, 0.6986], ["O", 0.9822, 0.4214, 0.4928], ["O", 0.8273, 0.948, 0.9538], ["O", 0.3022, 0.3357, 0.6998], ["Si", 0.9468, 0.2892, 0.5924], ["O", 0.6096, 0.0559, 0.9717], ["Si", 0.6032, 0.6798, 0.5073], ["O", 0.1745, 0.5256, 0.5412], ["O", 0.8937, 0.2813, 0.5461], ["Si", 0.2599, 0.6607, 0.892], ["Zr", 0.6432, 0.3688, 0.8141], ["O", 0.6977, 0.1673, 0.67], ["O", 0.2734, 0.2607, 0.8322], ["O", 0.746, 0.9216, 0.7166], ["O", 0.1321, 0.6914, 0.8787], ["Si", 0.4791, 0.6267, 0.6466], ["O", 0.8362, 0.7694, 0.6656], ["Si", 0.1166, 0.1064, 0.6249], ["Zr", 0.7505, 0.1901, 0.7259], ["Si", 0.1657, 0.9487, 0.6963], ["Si", 0.819, 0.3215, 0.8675], ["Si", 0.9193, 0.927, 0.5232], ["Si", 0.4539, 0.8789, 0.5299], ["Si", 0.8603, 0.6528, 0.6401], ["O", 0.8346, 0.425, 0.8326], ["Si", 0.4133, 0.289, 0.7251], ["O", 0.3988, 0.4115, 0.9748], ["O", 0.5651, 0.9684, 0.5189], ["O", 0.9847, 0.084, 0.9215], ["O", 0.6412, 0.1458, 0.4751], ["Si", 0.3921, 0.2145, 0.8145], ["O", 0.0675, 0.3431, 0.6904], ["O", 0.5117, 0.5032, 0.9113], ["Si", 0.9742, 0.378, 0.9472], ["O", 0.0427, 0.367, 0.7657], ["O", 0.2322, 0.7326, 0.5065], ["O", 0.691, 0.506, 0.9582], ["O", 0.0351, 0.3936, 0.591], ["O", 0.9023, 0.3611, 0.9064], ["O", 0.1669, 0.1301, 0.4744], ["O", 0.7118, 0.759, 0.502], ["Si", 0.3354, 0.3121, 0.5364], ["O", 0.3097, 0.3495, 0.4891], ["Si", 0.5311, 0.5304, 0.733], ["O", 0.9187, 0.695, 0.8649], ["Si", 0.6756, 0.9972, 0.553], ["O", 0.4695, 0.5259, 0.6124], ["Si", 0.493, 0.0487, 0.8743], ["O", 0.7645, 0.3619, 0.4866], ["O", 0.4513, 0.6129, 0.7597], ["O", 0.9081, 0.8672, 0.4782], ["O", 0.6194, 0.6084, 0.5492], ["O", 0.9549, 0.9965, 0.7925], ["O", 0.7194, 0.5974, 0.889], ["O", 0.7604, 0.6477, 0.8108], ["O", 0.1557, 0.764, 0.5921], ["O", 0.2881, 0.5614, 0.9301], ["O", 0.5443, 0.984, 0.7428], ["O", 0.7441, 0.7061, 0.733], ["O", 0.4778, 0.1963, 0.6976], ["Si", 0.7665, 0.6031, 0.7642], ["Si", 0.0402, 0.6955, 0.8411], ["Si", 0.1392, 0.6335, 0.5148], ["O", 0.3234, 0.6066, 0.8532], ["O", 0.1651, 0.0693, 0.9676], ["O", 0.0429, 0.2595, 0.9622], ["Si", 0.6285, 0.8562, 0.8391], ["O", 0.6047, 0.278, 0.962], ["Si", 0.4021, 0.8568, 0.9323], ["O", 0.5176, 0.7783, 0.8371], ["O", 0.9378, 0.2428, 0.8436], ["O", 0.4203, 0.9664, 0.9039], ["Si", 0.6319, 0.1598, 0.9402], ["O", 0.3348, 0.1737, 0.5355], ["O", 0.8391, 0.3073, 0.622], ["O", 0.0546, 0.8017, 0.8091], ["O", 0.484, 0.4011, 0.7364], ["O", 0.5247, 0.301, 0.6231], ["Si", 0.2252, 0.3067, 0.8754], ["O", 0.3431, 0.9397, 0.5115], ["O", 0.3567, 0.6744, 0.657], ["Si", 0.0967, 0.1471, 0.9371], ["O", 0.6917, 0.308, 0.7578], ["Si", 0.7202, 0.539, 0.5714], ["O", 0.1168, 0.9386, 0.7431], ["O", 0.0337, 0.0049, 0.5133], ["O", 0.9501, 0.8618, 0.5657], ["O", 0.4146, 0.0933, 0.8368], ["O", 0.0222, 0.6818, 0.5336], ["O", 0.5162, 0.95, 0.6484], ["O", 0.6814, 0.8684, 0.7931], ["Si", 0.671, 0.9571, 0.7567], ["O", 0.8865, 0.5471, 0.6698], ["O", 0.2419, 0.3426, 0.571], ["O", 0.1489, 0.1888, 0.7262], ["O", 0.1905, 0.5205, 0.6221], ["O", 0.1803, 0.0435, 0.5877], ["O", 0.5986, 0.9812, 0.8548], ["O", 0.543, 0.5716, 0.6862], ["O", 0.8899, 0.378, 0.9881], ["Zr", 0.4616, 0.6291, 0.8204], ["Si", 0.5142, 0.4089, 0.5934], ["Si", 0.6528, 0.4948, 0.9115], ["O", 0.6576, 0.8972, 0.587], ["O", 0.0883, 0.0272, 0.6644], ["Zr", 0.6834, 0.2393, 0.616], ["O", 0.7678, 0.1536, 0.9272], ["O", 0.6541, 0.4213, 0.5851], ["O", 0.5672, 0.5123, 0.8307], ["Si", 0.0365, 0.2634, 0.7336], ["O", 0.5117, 0.787, 0.9483], ["O", 0.007, 0.1704, 0.6059], ["Zr", 0.2249, 0.0512, 0.5296], ["O", 0.7267, 0.803, 0.8668], ["O", 0.1256, 0.3935, 0.8646], ["Zr", 0.856, 0.1017, 0.8235], ["O", 0.7987, 0.9906, 0.5315], ["O", 0.3135, 0.7766, 0.9086], ["O", 0.1375, 0.6873, 0.9807], ["O", 0.7355, 0.2303, 0.8411], ["O", 0.332, 0.363, 0.8993], ["Si", 0.0165, 0.8885, 0.7718], ["O", 0.6922, 0.3799, 0.8866], ["O", 0.1195, 0.6044, 0.465], ["O", 0.3521, 0.8916, 0.9786], ["O", 0.9177, 0.2028, 0.7333], ["O", 0.0645, 0.4768, 0.9477], ["O", 0.6563, 0.5214, 0.7558], ["O", 0.4889, 0.7595, 0.5089], ["O", 0.6628, 0.1188, 0.5744], ["O", 0.5466, 0.1495, 0.9011], ["Zr", 0.1921, 0.6814, 0.647], ["O", 0.2917, 0.0056, 0.6995], ["Si", 0.5447, 0.8597, 0.6129], ["O", 0.2005, 0.2061, 0.6437], ["Si", 0.7841, 0.6812, 0.8583], ["Si", 0.8533, 0.0441, 0.9198], ["O", 0.4523, 0.3749, 0.5506], ["O", 0.7319, 0.0749, 0.7728], ["O", 0.1743, 0.8273, 0.6764], ["Si", 0.3913, 0.4566, 0.9282], ["O", 0.884, 0.5392, 0.7557], ["O", 0.9741, 0.6792, 0.6143], ["Zr", 0.9989, 0.508, 0.7111], ["Zr", 0.4523, 0.0314, 0.6952], ["Si", 0.8197, 0.8052, 0.7131], ["O", 0.8265, 0.5002, 0.5441], ["O", 0.556, 0.7321, 0.6301], ["O", 0.0493, 0.5783, 0.816], ["Si", 0.1916, 0.2681, 0.6867], ["O", 0.76, 0.6159, 0.6095], ["O", 0.5006, 0.2921, 0.8228], ["O", 0.5955, 0.5907, 0.4701], ["O", 0.3754, 0.2149, 0.765], ["O", 0.4429, 0.8672, 0.5789], ["Zr", 0.0057, 0.4197, 0.8234], ["Si", 0.1597, 0.4483, 0.5826], ["O", 0.8381, 0.01, 0.872], ["O", 0.1752, 0.2006, 0.9018], ["Si", 0.8675, 0.3908, 0.5166]]}, "structure_after_r2scan": {"lattice_angstrom": [[11.814, 0.0, 0.0], [0.0, 11.814, 0.0], [0.0, 0.0, 32.562]], "sites_fractional": [["Ga", 0.0368, 0.0182, 0.4567], ["Ga", 0.2398, 0.2436, 0.4513], ["Ga", 0.0175, 0.4845, 0.4467], ["Ga", 0.224, 0.7288, 0.4526], ["Ga", 0.5586, 0.0219, 0.4564], ["Ga", 0.7271, 0.2451, 0.4518], ["Ga", 0.5216, 0.497, 0.4377], ["Ga", 0.7892, 0.7842, 0.4551], ["As", 0.1309, 0.3643, 0.4031], ["Sb", 0.387, 0.1157, 0.4133], ["As", 0.1264, 0.874, 0.4103], ["Sb", 0.3707, 0.6264, 0.4068], ["As", 0.6276, 0.3617, 0.4001], ["Sb", 0.8852, 0.1297, 0.4132], ["As", 0.6436, 0.8789, 0.4098], ["Sb", 0.874, 0.6199, 0.4109], ["Ga", 0.0073, 0.2457, 0.3616], ["Ga", 0.2464, 0.9999, 0.3652], ["Ga", 0.0059, 0.7464, 0.3643], ["Ga", 0.2405, 0.4994, 0.3611], ["Ga", 0.5009, 0.2397, 0.3611], ["Ga", 0.7501, 0.0077, 0.364], ["Ga", 0.5153, 0.7553, 0.3644], ["Ga", 0.7425, 0.5038, 0.3618], ["As", 0.125, 0.125, 0.3174], ["Sb", 0.375, 0.375, 0.3174], ["As", 0.125, 0.625, 0.3174], ["Sb", 0.375, 0.875, 0.3174], ["As", 0.625, 0.125, 0.3174], ["Sb", 0.875, 0.375, 0.3174], ["As", 0.625, 0.625, 0.3174], ["Sb", 0.875, 0.875, 0.3174], ["Ga", 0.0087, 0.0, 0.2721], ["Ga", 0.2413, 0.25, 0.2721], ["Ga", 0.0087, 0.5, 0.2721], ["Ga", 0.2413, 0.75, 0.2721], ["Ga", 0.5087, 0.0, 0.2721], ["Ga", 0.7413, 0.25, 0.2721], ["Ga", 0.5087, 0.5, 0.2721], ["Ga", 0.7413, 0.75, 0.2721], ["As", 0.125, 0.375, 0.2268], ["Sb", 0.375, 0.125, 0.2268], ["As", 0.125, 0.875, 0.2268], ["Sb", 0.375, 0.625, 0.2268], ["As", 0.625, 0.375, 0.2268], ["Sb", 0.875, 0.125, 0.2268], ["As", 0.625, 0.875, 0.2268], ["Sb", 0.875, 0.625, 0.2268], ["Ga", 0.0087, 0.25, 0.1814], ["Ga", 0.2413, 0.0, 0.1814], ["Ga", 0.0087, 0.75, 0.1814], ["Ga", 0.2413, 0.5, 0.1814], ["Ga", 0.5087, 0.25, 0.1814], ["Ga", 0.7413, 0.0, 0.1814], ["Ga", 0.5087, 0.75, 0.1814], ["Ga", 0.7413, 0.5, 0.1814], ["As", 0.125, 0.125, 0.1361], ["Sb", 0.375, 0.375, 0.1361], ["As", 0.125, 0.625, 0.1361], ["Sb", 0.375, 0.875, 0.1361], ["As", 0.625, 0.125, 0.1361], ["Sb", 0.875, 0.375, 0.1361], ["As", 0.625, 0.625, 0.1361], ["Sb", 0.875, 0.875, 0.1361], ["Ga", 0.0033, 0.0067, 0.0922], ["Ga", 0.2437, 0.2504, 0.0889], ["Ga", 0.0055, 0.5072, 0.0903], ["Ga", 0.2479, 0.7422, 0.0903], ["Ga", 0.5048, 0.0089, 0.0896], ["Ga", 0.7388, 0.2464, 0.0918], ["Ga", 0.4998, 0.5139, 0.0899], ["Ga", 0.7382, 0.7482, 0.091], ["As", 0.1296, 0.3919, 0.0446], ["Sb", 0.3808, 0.1375, 0.0397], ["As", 0.1309, 0.886, 0.0521], ["Sb", 0.356, 0.6122, 0.0373], ["As", 0.6214, 0.3799, 0.0517], ["Sb", 0.8566, 0.1092, 0.0439], ["As", 0.6157, 0.8696, 0.0474], ["Sb", 0.8656, 0.6266, 0.0416], ["Ga", 0.9809, 0.2719, 0.0189], ["Ga", 0.25, 0.9904, 0.003], ["Ga", 0.0335, 0.7445, 0.0133], ["Ga", 0.1646, 0.5272, 0.9793], ["Ga", 0.4919, 0.3019, 0.9996], ["Ga", 0.7202, 0.9746, 0.9961], ["Ga", 0.4708, 0.7769, 0.0035], ["Ga", 0.754, 0.462, 0.003], ["Si", 0.0178, 0.738, 0.5762], ["O", 0.9215, 0.8007, 0.7403], ["O", 0.107, 0.5932, 0.7002], ["O", 0.9767, 0.4117, 0.4928], ["O", 0.8173, 0.9403, 0.9541], ["O", 0.2868, 0.325, 0.7017], ["Si", 0.9376, 0.2778, 0.5937], ["O", 0.6027, 0.047, 0.9714], ["Si", 0.6067, 0.6755, 0.5056], ["O", 0.1623, 0.5156, 0.5438], ["O", 0.8911, 0.2718, 0.5466], ["Si", 0.249, 0.6456, 0.8924], ["Zr", 0.6322, 0.3554, 0.8122], ["O", 0.6816, 0.1512, 0.6698], ["O", 0.2634, 0.2473, 0.8309], ["O", 0.7335, 0.9004, 0.7155], ["O", 0.1212, 0.6786, 0.8793], ["Si", 0.4757, 0.617, 0.6467], ["O", 0.8297, 0.751, 0.6651], ["Si", 0.1082, 0.0922, 0.6251], ["Zr", 0.7411, 0.1711, 0.725], ["Si", 0.1521, 0.932, 0.6965], ["Si", 0.8034, 0.3051, 0.8671], ["Si", 0.915, 0.9203, 0.5244], ["Si", 0.4519, 0.8688, 0.5279], ["Si", 0.8498, 0.6337, 0.6395], ["O", 0.8177, 0.406, 0.8304], ["Si", 0.4013, 0.2756, 0.724], ["O", 0.3886, 0.3973, 0.9742], ["O", 0.5624, 0.9594, 0.5187], ["O", 0.975, 0.074, 0.9213], ["O", 0.6379, 0.1388, 0.474], ["Si", 0.3826, 0.201, 0.8137], ["O", 0.0551, 0.3237, 0.6915], ["O", 0.4989, 0.4892, 0.9101], ["Si", 0.9623, 0.372, 0.9448], ["O", 0.035, 0.3489, 0.7674], ["O", 0.2327, 0.7199, 0.5088], ["O", 0.6769, 0.4933, 0.9578], ["O", 0.024, 0.3841, 0.5949], ["O", 0.8904, 0.3563, 0.9037], ["O", 0.1624, 0.117, 0.4743], ["O", 0.7139, 0.7578, 0.5026], ["Si", 0.3205, 0.3005, 0.5373], ["O", 0.2903, 0.3398, 0.4911], ["Si", 0.5242, 0.5147, 0.7321], ["O", 0.9068, 0.6815, 0.8657], ["Si", 0.6699, 0.9873, 0.5528], ["O", 0.4656, 0.5198, 0.6114], ["Si", 0.483, 0.0337, 0.873], ["O", 0.757, 0.3538, 0.4886], ["O", 0.4436, 0.5969, 0.7584], ["O", 0.9055, 0.8678, 0.478], ["O", 0.6186, 0.6026, 0.5474], ["O", 0.9394, 0.9775, 0.7929], ["O", 0.7082, 0.5807, 0.8879], ["O", 0.7535, 0.6313, 0.8101], ["O", 0.1431, 0.7463, 0.5947], ["O", 0.2763, 0.5463, 0.9298], ["O", 0.5326, 0.9699, 0.7402], ["O", 0.7352, 0.6844, 0.7318], ["O", 0.4585, 0.1838, 0.6941], ["Si", 0.7589, 0.5839, 0.764], ["Si", 0.0284, 0.6805, 0.8421], ["Si", 0.1367, 0.6227, 0.5155], ["O", 0.3098, 0.5909, 0.8529], ["O", 0.1521, 0.0659, 0.97], ["O", 0.0338, 0.2548, 0.9593], ["Si", 0.6147, 0.839, 0.8376], ["O", 0.594, 0.268, 0.96], ["Si", 0.3924, 0.8439, 0.9319], ["O", 0.5039, 0.7607, 0.837], ["O", 0.9223, 0.2259, 0.8447], ["O", 0.4087, 0.9511, 0.9019], ["Si", 0.6221, 0.149, 0.9391], ["O", 0.3266, 0.1625, 0.5366], ["O", 0.8269, 0.2935, 0.6223], ["O", 0.0434, 0.7842, 0.8089], ["O", 0.4755, 0.3859, 0.7345], ["O", 0.5151, 0.2952, 0.6235], ["Si", 0.2151, 0.2901, 0.8746], ["O", 0.3405, 0.9296, 0.5099], ["O", 0.353, 0.663, 0.6585], ["Si", 0.0866, 0.138, 0.9369], ["O", 0.6779, 0.2863, 0.7566], ["Si", 0.7117, 0.5258, 0.5706], ["O", 0.1026, 0.9239, 0.7434], ["O", 0.0302, 0.997, 0.5151], ["O", 0.943, 0.8506, 0.5662], ["O", 0.4053, 0.0799, 0.8356], ["O", 0.0186, 0.6762, 0.5315], ["O", 0.5055, 0.9412, 0.6461], ["O", 0.6637, 0.8482, 0.791], ["Si", 0.6578, 0.9387, 0.755], ["O", 0.8828, 0.5316, 0.6701], ["O", 0.2263, 0.3275, 0.5722], ["O", 0.1397, 0.1717, 0.7275], ["O", 0.1865, 0.5049, 0.624], ["O", 0.1721, 0.0313, 0.5876], ["O", 0.5871, 0.9652, 0.8527], ["O", 0.5401, 0.5578, 0.6856], ["O", 0.8796, 0.3704, 0.9861], ["Zr", 0.4474, 0.6124, 0.8194], ["Si", 0.5042, 0.4002, 0.5925], ["Si", 0.6396, 0.4799, 0.911], ["O", 0.6534, 0.8875, 0.5872], ["O", 0.0774, 0.0115, 0.6642], ["Zr", 0.6705, 0.2275, 0.6162], ["O", 0.7583, 0.1453, 0.9253], ["O", 0.6423, 0.408, 0.5812], ["O", 0.5564, 0.4992, 0.8296], ["Si", 0.027, 0.2454, 0.7355], ["O", 0.5041, 0.7782, 0.9481], ["O", 0.9986, 0.16, 0.6079], ["Zr", 0.219, 0.0386, 0.529], ["O", 0.7139, 0.7872, 0.8651], ["O", 0.1125, 0.3745, 0.8646], ["Zr", 0.8412, 0.0855, 0.8234], ["O", 0.795, 0.9848, 0.5329], ["O", 0.3051, 0.7604, 0.9088], ["O", 0.1352, 0.6768, 0.9823], ["O", 0.7201, 0.214, 0.8398], ["O", 0.32, 0.3483, 0.8989], ["Si", 0.0034, 0.8712, 0.772], ["O", 0.6784, 0.3642, 0.8861], ["O", 0.1217, 0.5932, 0.4658], ["O", 0.3428, 0.8833, 0.9776], ["O", 0.9077, 0.1855, 0.7359], ["O", 0.0495, 0.4736, 0.9459], ["O", 0.6484, 0.5014, 0.7558], ["O", 0.4897, 0.7514, 0.506], ["O", 0.6522, 0.1086, 0.5744], ["O", 0.5371, 0.1335, 0.9001], ["Zr", 0.188, 0.665, 0.6486], ["O", 0.2794, 0.986, 0.6992], ["Si", 0.5389, 0.8491, 0.6117], ["O", 0.1938, 0.1889, 0.6453], ["Si", 0.7728, 0.6657, 0.8578], ["Si", 0.8436, 0.0341, 0.9196], ["O", 0.4357, 0.3666, 0.5513], ["O", 0.7196, 0.0553, 0.7715], ["O", 0.157, 0.809, 0.6777], ["Si", 0.3791, 0.4424, 0.9278], ["O", 0.8759, 0.5188, 0.7559], ["O", 0.9557, 0.6587, 0.6101], ["Zr", 0.9933, 0.4907, 0.7115], ["Zr", 0.4389, 0.0184, 0.6932], ["Si", 0.8095, 0.7854, 0.7125], ["O", 0.8233, 0.4901, 0.5457], ["O", 0.5512, 0.7242, 0.6312], ["O", 0.0356, 0.5616, 0.8177], ["Si", 0.1803, 0.2516, 0.6879], ["O", 0.7437, 0.5925, 0.6123], ["O", 0.4887, 0.2813, 0.8222], ["O", 0.6071, 0.5893, 0.4674], ["O", 0.3688, 0.1997, 0.764], ["O", 0.4397, 0.8516, 0.5768], ["Zr", 0.9909, 0.4032, 0.8243], ["Si", 0.1488, 0.4357, 0.5844], ["O", 0.8272, 0.9956, 0.8723], ["O", 0.168, 0.182, 0.9006], ["Si", 0.863, 0.3816, 0.5173]]}, "definitions": "The barrier for holes is the channel's valence edge less the insulator's, and that for electrons is the insulator's conduction edge less the channel's. By our own rule, the glass's valence edge passes over one filled level for every 20 anions, which in oxides usually puts it 0.2 to 0.7 eV under the highest, and with nitrogen can put it further. Its conduction edge passes over up to as many empty levels that are spread over fewer than ten atoms.", "run_times": ["r²SCAN and HSE06 on the channel's crystal in our DFT code (8 atoms): 91 s on 16 vCPUs (AMD EPYC).", "melt, quench and vibrations of the glass with PET-MAD, 6 runs (105 atoms): 2,096 to 2,919 s each on 4 vCPUs (AMD EPYC).", "r²SCAN relaxation of the glass in our DFT code, 6 runs (105 atoms): 147 to 298 s each on 16 vCPUs (AMD EPYC, Intel Xeon).", "levels of the glass in our DFT code, once with HSE06 and twice with dielectric-dependent PBE0, 6 runs (105 atoms): 172 to 448 s each on 16 vCPUs (AMD EPYC, Intel Xeon).", "melt and quench of the insulator on the channel with PET-MAD, 10 runs (250 atoms): 968 to 1,474 s each on 16 vCPUs (AMD EPYC).", "r²SCAN relaxation of the stack in our DFT code, 10 runs (250 atoms): 238 to 659 s each on 16 vCPUs (AMD EPYC, Intel Xeon)."]}